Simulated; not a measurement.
{"formula": "B2S3", "space_group": "R-3c", "property": "effective masses", "method": {"name": "r²SCAN+rVV10 without spin–orbit coupling or phonons, as the bare bands' conductivity masses, averaged over each edge's carriers at 300 K", "program": "The DFT code and BoltzTraP2 26.3.1", "known_error": "In our tests against HSE06 with spin–orbit coupling, r²SCAN's mean masses were 8% off for the electrons of 12 semiconductors and 13% off for the holes of nine, which were mostly too light."}, "notes": ["A carrier's mass is the harmonic mean over directions.", "The distance to the next band is the least at one k-point, among the states within 0.1 eV of the edge.", "Coordinates of k are in the reciprocal axes of the conventional cell.", "The remaining notes are on the crystal's structure and ground state.", "The gap in r²SCAN+rVV10 is typically 20 to 30% too narrow, by our tests."], "caution": "Some of these results are doubtful; see the notes after them.", "values": {"electron_mass_mₑ": 0.4, "electron_masses_by_direction_mₑ": {"in the ab plane": 0.28, "along c": 2.4}, "electron_density_of_states_mass_mₑ": 0.56, "effective_density_of_conduction_states_at_300_K_per_cm3": 1.1e+19, "conduction_bottom_at": "Γ", "distance_to_the_next_conduction_band_eV": 0.69, "hole_mass_mₑ": 0.81, "hole_masses_by_direction_mₑ": {"in the ab plane": 0.56, "along c": 6.7}, "hole_density_of_states_mass_mₑ": 2.4, "effective_density_of_valence_states_at_300_K_per_cm3": 9.5e+19, "valence_top_at": "Γ", "distance_to_the_next_valence_band_eV": 0.0}, "structure": {"cell": {"a": 5.438, "c": 20.955}, "sites": [["B", "12c", 0, 0, 0.0838], ["S", "18e", 0.3309, 0, 0.25]], "relaxed_in": "r²SCAN+rVV10", "starting_structure": "a calculated one from the Open Quantum Materials Database"}, "ground_state": {"method": "r²SCAN+rVV10", "program": "dft", "energy_above_hull_meV_per_atom": 79, "magnetic_order": "none"}, "notes_on_the_results": {"notes": ["Two bands meet at the valence top, to within 5 meV.", "With spin–orbit coupling the valence top is at a point near k = (0, 0, 0.5), so the holes' masses may differ from these.", "The remaining notes are on the crystal's structure and ground state.", "The crystal lies 79 meV per atom above another structure of this formula, a measured one (COD 1510827) in space group P2_1/c."]}, "run_times": {"this_property": ["r²SCAN+rVV10 single point with band energies, 2 runs (10 atoms, 108 k-points): 10 s (bands at 1 k-point) and 13 s (bands at 40 k-points) on 4 vCPUs (Intel Xeon).", "r²SCAN+rVV10 single point with band energies, 5 runs (10 atoms, 108 k-points): from 3 s (bands at 205 k-points) to 12 s (bands at 236 k-points) on 16 vCPUs, summing to 33 s.", "BoltzTraP2, band interpolation and Boltzmann transport (10 atoms, 10 bands, 572 irreducible k-points): 23 s on 4 vCPUs (AMD EPYC).", "Together these used 12 vCPU-minutes."]}}